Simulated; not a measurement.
{"formula": "Ta3W3B4", "space_group": "Amm2", "property": "Bader charges", "method": {"name": "r²SCAN, with Bader's analysis of the density", "program": "our DFT code", "known_error": "In our tests on over 100 crystals, our DFT code's and VASP's mean charges of an element differed by 0.01 e in the median, and by about 0.3 e at most, in perchlorates, where our DFT code's match a calculation with all the electrons."}, "notes": ["Sites are numbered by element in the order of the structure's list, and are given only where an element's atoms differ by 0.05 e or more.", "A Bader charge is not an oxidation state: in a salt it's usually smaller, and in an alloy it also counts how the atoms share the space.", "Our own script averages the atoms' charges, and gives any maximum of the density on a bond between two like atoms of a non-metal or metalloid to those atoms.", "Electrons between the atoms, as in an electride, count as an atom's unless the density has a maximum there.", "The values leave out spin–orbit coupling."], "caution": "The crystal's structure or ground state is in some doubt; see the notes after the results.", "values": {"mean_charges_e": {"Ta": 1.34, "W": 0.29, "B": -1.22}, "charges_of_unlike_sites_e": {"W1": 0.75, "W2": 0.06, "B1": -1.28, "B2": -1.2, "B3": -1.2}, "mean_basin_volumes_Å3": {"Ta": 12.1, "W": 14.6, "B": 9.9}}, "structure": {"cell": {"a": 3.252, "b": 8.61, "c": 8.554}, "sites": [["Ta", "2a", 0, 0, 0], ["Ta", "4d", 0, 0.1767, 0.3259], ["W", "2a", 0, 0, 0.6502], ["W", "4e", 0.5, 0.2488, 0.5761], ["B", "2b", 0.5, 0, 0.2125], ["B", "2b", 0.5, 0, 0.4403], ["B", "4e", 0.5, 0.111, 0.8235]], "relaxed_in": "r²SCAN", "starting_structure": "a calculated one from the Alexandria database"}, "ground_state": {"method": "r²SCAN", "program": "our DFT code", "energy_above_hull_meV_per_atom": 5, "magnetic_order": "none"}, "notes_on_the_results": {"notes": ["The remaining notes are on the crystal's structure and ground state.", "Learned potentials relaxed some other structures of this formula and put them higher, and DFT didn't calculate them, so one may still be lower."]}, "run_times": {"this_property": ["Our DFT code, r²SCAN single point with Bader charges (10 atoms, 704 k-points): 59 s on 4 vCPUs (AMD EPYC)."]}}